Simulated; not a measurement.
{"formula": "ScMgPd2Ga2", "space_group": "P-3m1", "property": "optical response and colour of a metal", "method": {"name": "r²SCAN", "program": "dft", "known_error": "In our tests on 21 metals, its reflectance near 633 nm missed the measured one by 4 percentage points in the median, but by 19 to 28 in copper, TiN and AuAl₂, and in an earlier test by 38 in VN."}, "notes": ["The spectrum is that of independent particles, without local fields or spin–orbit coupling. The free electrons' damping isn't calculated, but taken as 0.1 eV. The transitions between bands are smeared by 0.1 eV, and their lifetimes, which would smooth peaks and dips, are left out.", "A reflectance is a flat surface's at normal incidence, and the colour is that of its mirror reflection in daylight. They and ε are means over polarisations. The film is free-standing and has that mean ε, and the sunlight is AM1.5G. The sphere is far smaller than the wavelength, and a value for a range is a mean over photon energy. The dip is the lowest clear local minimum from 390 to 750 nm, and its place is only rough.", "The lowest plasmon is taken as the first energy at which ε₁ rises through zero with an ε₂ under 2, or under 5 if that zero is sharp. The strongest peak of energy loss can lie far higher. Over 8 eV ε₁ often grazes zero, so the plasmon can be many eV wide, and another zero could have counted. Its energy hasn't been tested against measurement."], "structure": {"cell": {"a": 4.376, "c": 6.055}, "sites": [["Sc", "1a", 0, 0, 0], ["Mg", "1b", 0, 0, 0.5], ["Pd", "2d", "1/3", "2/3", 0.2623], ["Ga", "2d", "1/3", "2/3", 0.7453]], "relaxed_in": "r²SCAN", "starting_structure": "a calculated one from the Alexandria database"}, "values": {"unscreened_plasma_energy_of_free_electrons_eV": 6.25, "polarisation_of_plasmon_and_onset": "none, as they are those of the mean ε", "lowest_plasmon_eV": 13.47, "interband_onset_eV": null, "reflectance_percent": {"450 nm": 44, "550 nm": 44, "633 nm": 65, "650 nm": 67}, "permittivity_at_633_nm": {"ε1": -8.2, "ε2": 12}, "dip_in_reflectance": {"wavelength_nm": 520, "reflectance_percent": 42}, "interband_ε2": {"0.5 eV": 49, "0.75 eV": 33, "1 eV": 18, "1.25 eV": 11, "1.5 eV": 13, "2 eV": 11, "3 eV": 9.3, "5 eV": 5.6}, "plasmonic_quality_−ε1/ε2_at_633_nm": 0.7, "colour_CIELAB": {"L*": 75, "a*": 13, "b*": 5, "C*": 14}, "sunlight_absorbed_by_an_opaque_piece_percent": 34, "daylight_through_a_10_nm_film_percent": 41, "width_of_hyperbolic_range_eV": 0.0, "absorption_of_a_small_sphere_in_water_um2_per_um3": {"400 to 700 nm": 23, "700 to 1350 nm": 5.5}, "mean_interband_ε2_from_800_to_2500_nm": 23}, "ground_state": {"method": "r²SCAN", "program": "dft", "energy_above_hull_meV_per_atom": 48, "magnetic_order": "none"}, "notes_on_the_results": {"notes": ["The free electrons' plasma energy is 6.25 eV (6.2 across c and 6.3 along c). The mean ε₁ first rises through zero at 2.77 eV, but with an ε₂ of 8.6 that is too damped to count as a plasmon. The lowest zero that is sharp, or has little loss, is the plasmon at 13.47 eV.", "Up to 8 eV, the mean ε₂ of the transitions between bands has local peaks of 15 at 1.7 eV, 11 at 3.8 eV and 6.0 at 6.0 eV. It is already over 1 at 0.3 eV, the lowest energy that is looked at, so no onset is given. A clear window, in which it stays under 1 just above the plasmon, is looked for only where the plasmon lies under 5 eV.", "At 633 nm, depending on the polarisation, it reflects 65% across c and 67% along c, a contrast of 2 points.", "Between 0.5 and 5 eV, a small sphere of it in water absorbs with its most prominent peak at 2.11 eV, where its cross-section for each volume is 33 μm² per μm³ and ε is −3.0 + 5.1i for the polarisation that absorbs most. By 5 eV that cross-section has risen further, to 93. The sphere's plasmon needs ε₁ near −3.5 and a small ε₂.", "From 2.26 eV to 3.81 eV, ε₁ is negative for one polarisation and positive for another, and that is the widest of several such stretches. But to count as hyperbolic it has to be larger in size than ε₂ in both, and no such range is 0.05 eV wide. Within that stretch it comes nearest at 2.84 eV, where ε is 4.3 + 9.3i across c and −6.6 + 7.5i along c."]}, "run_times": {"this_property": ["r²SCAN single point with independent-particle optics (6 atoms, 700 k-points, 89 bands, k·p interpolation between the k-points): 69 s on 4 vCPUs (AMD EPYC)."]}}